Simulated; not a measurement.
{"formula": "BiTeI", "space_group": "P2_1/m", "property": "point defect", "of": {"defect": "I on Te's site"}, "method": {"name": "r²SCAN+rVV10 supercell at one k-point, searched from several starting structures in PBEsol, corrected for its size, and set against HSE06's band edges", "program": "VASP 6.6.1, with our DFT code for the band edges and the permittivity, and pydefect 0.10.1 for the correction"}, "notes": ["Charges from +1 to −1 were calculated, in a supercell of 48 atoms whose images lie 13.5 Å apart. There, at one mean-value k-point, away from Γ, VASP relaxed eleven defect structures with PBEsol, and then, with r²SCAN+rVV10, the best at each charge that the defect held. A relaxation stops, often at its first step in the second functional, once it is predicted to gain under 4 meV more in the first or 8 meV in the second, and that gain is counted. One that runs out of steps may have up to 50 meV left. The size correction (after Kumagai and Oba) uses a static permittivity of 8 to 36 by axis.", "Only the nearest neighbours are listed, so longer bonds may be left out.", "The remaining notes are on the crystal's structure and ground state.", "Without spin–orbit coupling, the gap in r²SCAN+rVV10 of a compound of Pb, Bi or Po can be far wider than the real one, as it is in PbTe and Bi₂Te₃.", "With spin–orbit coupling a gap in r²SCAN+rVV10 is usually too narrow, so it needn't be nearer the real one than the gap without."], "caution": "Some of these results are doubtful; see the notes after them.", "structure": {"cell": {"a": 6.97, "b": 4.36, "c": 7.677, "beta": 90.81}, "sites": [["Bi", "2e", 0.0129, 0.25, 0.2288], ["Te", "2e", 0.7359, 0.25, 0.9208], ["I", "2e", 0.273, 0.25, 0.5887]], "relaxed_in": "r²SCAN+rVV10", "starting_structure": "a calculated one from the Alexandria database"}, "values": {"host_band_gap_eV": 1.73, "stable_charges": [1, -1], "transition_levels": [{"charges": "+1/-1", "above_valence_band_eV": 1.47, "below_conduction_band_eV": 0.25}], "formation_energy_with_fermi_level_at_valence_band_top_eV": {"+1": -0.61, "-1": 2.33}, "formation_energy_with_fermi_level_in_mid_gap_eV": 0.25, "growth_for_these_energies": {"chemical_potentials_from_elements_at_0_K_eV": {"I": -0.74, "Te": -0.42}, "in_equilibrium_with": ["solid Bi₂Te₃ from the Materials Project", "solid Bi₄Te₃ from the Materials Project"]}}, "ground_state": {"method": "r²SCAN+rVV10", "program": "our DFT code", "energy_above_hull_meV_per_atom": 10, "magnetic_order": "none"}, "notes_on_the_results": {"notes": ["Aligned by the mean electrostatic potential, HSE06's valence-band top lies 0.19 eV below r²SCAN+rVV10's, and its conduction-band bottom 0.07 eV above r²SCAN+rVV10's, whose gap is 1.46 eV with the supercell's settings. These values leave out spin–orbit coupling, which narrows the ground state's gap by 1.02 eV. Unless it is said below, a deep level stays put while those edges move, so its depth changes by that edge's shift.", "The level (+1/−1) takes more than one electron at once (negative U), and there the charge 0 lies 0.12 eV higher with its electron self-trapped (and its self-interaction taken out).", "At a charge of +1, it has 3 Bi at 3.20 Å, where Te had 3 Bi at 3.03 Å. At a charge of −1, it has 2 Bi at 3.02 to 3.37 Å, where Te had 3 Bi at 3.03 Å (of which 1 Bi is now 3.88 Å away), and lies 0.8 Å off the site.", "By these energies the crystal can't form from I₂ at 1000 K and 1 bar (−1.06 eV for I), so the growth that needs the least of that gas is taken, whether or not it is the best.", "These further numbers aren't settled. The distortion that traps the electron costs 0.49 eV, so that its light would peak at 1.11 eV.", "With the Fermi level at the valence-band top, the formation energy is 0.99 eV at a charge of 0. By these runs that charge is never stable.", "With the Fermi level less than 0.61 eV above the valence-band top its energy is below zero, so it would form until it had pushed the Fermi level back.", "The remaining notes are on the crystal's structure and ground state.", "The crystal lies 10 meV per atom above another structure of this formula, one from the Materials Project in space group P3m1."], "on_the_method": {"known_error": "This sort of defect wasn't checked systematically, but donors' levels deeper than 0.1 eV were 0.4 eV from measured ones on average, and anion vacancies' 0.6 eV; formation energies were 0.5 eV off for Schottky and Frenkel pairs, nearly all in halides, and a like calculation of neutral oxygen vacancies was 0.8 eV off."}}, "run_times": {"this_property": ["Our DFT code, r²SCAN single point, 2 runs (6 atoms): 10 s (48 k-points) and 14 s (168 k-points) on 4 vCPUs (Intel Xeon).", "Our DFT code, r²SCAN single point with band energies, 4 runs (6 atoms): from 11 s (105 k-points, bands at 4 k-points) to 26 s (48 k-points, bands at 95 k-points) on 4 vCPUs (Intel Xeon), summing to 65 s.", "Our DFT code, HSE06 single point with band energies (6 atoms, 48 k-points, bands at 5 k-points): 60 s on 16 vCPUs (AMD EPYC).", "Our DFT code, r²SCAN DFPT Γ-point phonons, permittivity and Born charges with their ground state (6 atoms, 72 k-points, 270-point k-mesh for the density and further k-points of its own for the field's response): 55 s on 16 vCPUs (AMD EPYC).", "pydefect, finite-size charge corrections, 17 runs: 3 to 6 s each on 4 vCPUs (AMD EPYC), summing to 71 s.", "Its runs, timed or not, include those on the perfect crystal, and any on an element, but not those behind its hull of competing phases."]}}